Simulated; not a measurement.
{"formula": "Gd3AgO6", "space_group": "P-1", "property": "electric field gradients and quadrupole couplings", "method": {"name": "r²SCAN", "program": "dft", "known_error": "In our tests on 74 crystals, none a known magnet or with a U, 83 quadrupole couplings lay typically 10% from the measured ones, but small ones can be far off, and in four salts with nearly degenerate d orbitals Fe's Mössbauer splittings were mostly 1.6 to 3 times too large."}, "notes": ["The gradients are for atoms at rest. Vzz is the tensor's principal value of largest size. A coupling is the size of eQVzz/h, for the isotope's tabulated quadrupole moment Q (Stone, IAEA, INDC(NDS)-0833, 2021). A site's number counts its element's sites in the structure's order.", "Spin–orbit coupling is left out, which can move the gradients at and beside Gd. In our tests it moved some heavy elements' by next to nothing, and Bi's in Bi₂Se₃ by over half.", "The gradient at Gd1 and Gd2 is less sure than the known error says: in our tests on three metals, Gd's was 0.4 to 1.6 times the measured one.", "The gradients are those of the magnetic state, whose order, uneven filling of the orbitals or slight distortion can give a site a gradient or an asymmetry that the structure's symmetry forbids. Where it makes a site's atoms differ, the largest is given. An NQR line leaves out the hyperfine field of that order, which would split it.", "The remaining notes are on the crystal's structure and ground state.", "The gap in r²SCAN is typically 20 to 30% too narrow, by our tests.", "r²SCAN can choose the wrong magnetic order, or give one to a crystal that really has none."], "values": {"sites": {"Ag": {"Vzz_1e21_V_per_m2": 2.45, "asymmetry": 0.66}, "Gd1": {"Vzz_1e21_V_per_m2": 30.4, "asymmetry": 0.09, "isotope": "155Gd", "quadrupole_coupling_size_MHz": 933, "highest_NQR_line_MHz": 467}, "Gd2": {"Vzz_1e21_V_per_m2": -6.49, "asymmetry": 0.48, "isotope": "155Gd", "quadrupole_coupling_size_MHz": 199, "highest_NQR_line_MHz": 103}, "O1": {"Vzz_1e21_V_per_m2": 12.1, "asymmetry": 0.11, "Vzz_axis": "towards a neighbouring Ag", "isotope": "17O", "quadrupole_coupling_size_MHz": 7.5, "highest_NQR_line_MHz": 2.25}, "O2": {"Vzz_1e21_V_per_m2": 12.3, "asymmetry": 0.2, "Vzz_axis": "towards a neighbouring Ag", "isotope": "17O", "quadrupole_coupling_size_MHz": 7.59, "highest_NQR_line_MHz": 2.26}, "O3": {"Vzz_1e21_V_per_m2": -1.5, "asymmetry": 0.53, "Vzz_axis": "at 28° to its shortest bond (to Gd)", "isotope": "17O", "quadrupole_coupling_size_MHz": 0.93, "highest_NQR_line_MHz": 0.266}}}, "structure": {"cell": {"a": 3.647, "b": 5.594, "c": 7.064, "alpha": 90.5, "beta": 102.93, "gamma": 91.21}, "sites": [["Ag", "1a", 0, 0, 0], ["Gd", "1b", 0, 0, 0.5], ["Gd", "2i", 0.3876, 0.4698, 0.234], ["O", "2i", 0.1293, 0.7973, 0.7916], ["O", "2i", 0.1611, 0.3064, 0.8884], ["O", "2i", 0.4802, 0.7435, 0.4754]], "relaxed_in": "r²SCAN", "starting_structure": "a guess, made by putting other elements into another crystal's structure, and relaxing or resizing it with learned potentials"}, "ground_state": {"method": "r²SCAN", "program": "dft", "energy_above_hull_meV_per_atom": 0, "magnetic_order": "antiferromagnetic"}, "notes_on_the_results": {"notes": ["By Löwdin's projections, O1's p orbital along the axis of Vzz holds 1.47 electrons, and the two across it 1.74 each on average; O2's p orbital along the axis of Vzz holds 1.46 electrons, and the two across it 1.76 each on average; O3's p orbital along the axis of Vzz holds 1.67 electrons, and the two across it 1.65 each on average. These counts move charge from anions to cations, so they compare only between sites with like neighbours, and to about 0.03 electron. In our tests such counts followed large changes of a gradient, but not always those of about 10%."]}, "run_times": {"this_property": ["r²SCAN single point with electric field gradients (20 atoms, 150 k-points, spin-polarised): 54 s on 16 vCPUs (Intel Xeon).", "r²SCAN single point (20 atoms, 150 k-points, spin-polarised): 82 s on 16 vCPUs (Intel Xeon).", "Together these used 36 vCPU-minutes."]}}